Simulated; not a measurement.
{"formula": "Pd2Ag4Au3", "space_group": "C2/m", "property": "orbital make-up of the electronic states", "method": {"name": "r²SCAN, with Löwdin's projections of the states", "program": "our DFT code", "known_error": "In our tests on 61 crystals, our DFT code and VASP agreed within 0.05 eV on a centre and 1 point on a share nine times in ten, but another choice of orbitals often changes a share by 10 to 60% of itself, and typically moves a centre by 0.1 eV, or by 0.3 for an early metal's d and 0.7 for a metal's p."}, "notes": ["Our DFT code projects the states on free atoms' orbitals, made orthogonal by Löwdin's method, and our own script averages over energy, so counts and shares are approximate.", "A shell's centre is the mean energy of the middle 80% of its filled states, over all its element's atoms, and its marks are the means around their 10% and 90% points. Its count includes its share of the bonds, so a formally empty shell has one too.", "Energies are from the Fermi level, and states are counted down to −12 eV. A shell may have gaps between its marks, so its centre is a mean and needn't be a level. Weight in a distant band can pull a mark far out, and the centre too.", "Densities of states are of both spins, and are converged to about 5%, except beside narrow peaks and in dips. Those at the Fermi level are averaged over about 0.1 eV, so beside a steep edge they take in its tail.", "These states are calculated without spin–orbit coupling, which would split Au 5d."], "caution": "Some of these results are doubtful; see the notes after them.", "structure": {"cell": {"a": 9.135, "b": 4.06, "c": 8.607, "beta": 109.31}, "sites": [["Pd", "4i", 0.3345, 0, 0.778], ["Ag", "4i", 0.0007, 0, 0.6682], ["Ag", "4i", 0.3327, 0, 0.1102], ["Au", "2a", 0, 0, 0], ["Au", "4i", 0.3315, 0, 0.4422]], "relaxed_in": "r²SCAN", "starting_structure": "a calculated one from the Alexandria database"}, "values": {"filled_shells": {"Pd 4d": {"electrons_per_atom": 9.5, "centre_eV": -2.16, "lower_mark_eV": -4.8, "upper_mark_eV": -1.2}, "Ag 4d": {"electrons_per_atom": 9.9, "centre_eV": -4.54, "lower_mark_eV": -6.0, "upper_mark_eV": -2.7}, "Au 5d": {"electrons_per_atom": 9.8, "centre_eV": -4.25, "lower_mark_eV": -6.0, "upper_mark_eV": -2.2}}, "states_at_the_fermi_level_per_eV_per_atom": 0.27, "mean_states_per_eV_per_atom_in_ranges_from_the_fermi_level": {"−1.5 to 0 eV": 0.7, "−0.3 to 0 eV": 0.25, "0 to 0.3 eV": 0.29, "0 to 1.5 eV": 0.27}, "shares_at_the_fermi_level_percent": {"Pd 4d": 23, "Au 5d": 9, "Ag 4d": 7, "the rest": 61}, "states_at_the_fermi_level_per_eV_per_atom_of_its_element": {"Pd 4d": 0.28, "Ag 4d": 0.044, "Au 5d": 0.074}}, "ground_state": {"method": "r²SCAN", "program": "our DFT code", "energy_above_hull_meV_per_atom": 0, "magnetic_order": "none"}, "notes_on_the_results": {"notes": ["Within 1.5 eV of the Fermi level the density of states, per eV and atom and averaged over about 0.1 eV, is highest (2.57) at −1.45 eV. It stays above half of that from −1.83 to −1.23 eV, which reaches beyond those 1.5 eV. Within 1.5 eV of the Fermi level it is lowest (0.23) at −0.40 eV.", "The rest of the states lies in shells that aren't named, such as most elements' outer s, or in no orbital, as between the atoms. At the Fermi level it is so large that the named shells are a poor description. Most metals' empty p shells aren't projected on, so their neighbours' counts and shares take in part of that weight."]}, "run_times": {"this_property": ["Our DFT code, r²SCAN single point with density of states (9 atoms, 10×10×10 k-mesh, 19×19×19 k-mesh for the density of states): 1.9 min on 16 vCPUs (AMD EPYC)."]}}